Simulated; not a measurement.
{"material": "amorphous SiO₂/largely crystalline HfO₂ with an oxide layer of 50% In and 50% Nb, at 10.9×10¹⁴ cations/cm²", "family": "thinner and thicker dipole layers between amorphous silica and largely crystalline hafnia", "design": {"dopant": "Nb", "codopant": "In", "share": 50, "cations": 12}, "added_cations_1e14_per_cm2": {"In": 5.44, "Nb": 5.44}, "method": "Learned potentials made this structure. NEP89 quenched the two films, and PET-MAD relaxed them, and then, with every mass set to 25 u, melted the middle of the stack at 5000 K, held it at 3200 K for 4.5 ps, cooled it to 1400 K in 9 ps and then to 100 K, and relaxed it. r²SCAN at 500 eV (PAW, Γ point, dipole correction) then relaxed it for up to 12 steps, towards 0.12 eV/Å. Atoms tagged 0 stayed where the potentials put them, and those tagged 2 moved as one body. The undoped stacks' and crystalline oxides' values were calculated beforehand in the DFT code, with the same PAW files. A threshold shift is the vacuum step of a blank, which is the same stack with a layer of HfO₂, less this stack's. The blank's layer has as many cations as this one. What HSE06 adds to the blank is taken from a blank with eight. No cell was tested for whether bonds still join the silica to the hafnia.", "check_against_measurements": "At this dose the method failed its check. With La, Al and Y, mean shifts from the blank were 0.37 V off, where predicting no shift gives 0.29, though the three came out in the measured order. From the stack with no layer, which wasn't the check's zero, they were 0.20 V off. The measured values were interpolated or scaled from other doses, and the other elements and quantities are unchecked at this one. No measured shift was compared for In. No measured shift was compared for Nb.", "limits": "There is no silicon channel, gate metal or fixed charge, and the layer was put at the interface by hand. The potentials have no explicit long-range electrostatics. PET-MAD's energies favour large dipoles more than r²SCAN's do, so it probably exaggerates differences between layers. The slab's free faces can set its gap. The melt's height is fixed by an assumed volume for each oxide, which the added thickness mostly repeats.", "note": "This is one small glass. Its step scatters from glass to glass by 0.6 to 1.2 V, depending on the layer, so only the mean of many is a prediction. A state's shares are as the DFT code divides it among the atoms, and another division would give other shares.", "zero_of_the_shifts": "The blank only adds HfO₂ to HfO₂, which should shift nothing, yet its vacuum step lies 0.41 ± 0.05 V from that of the stack with no layer, for an unknown cause. So the zero of these shifts is unsure by about that much, and those from the blank were mostly more negative than the measured ones. This layer's mean shift is negative from the blank and positive from the stack with no layer, so the calculation doesn't show which way it moves a threshold.", "threshold_shift_of_all_cells_V": {"mean": -0.185, "standard_error": 0.071, "cells": 127, "mean_from_the_stack_with_no_layer": 0.226}, "r2SCAN": {"vacuum_step_hafnia_less_silica_eV": -2.166, "slab_gap_eV": 2.862, "highest_filled_state_shares": {"O": 0.96, "Si": 0.03, "Hf": 0.0, "In": 0.01, "Nb": 0.0}, "lowest_empty_state_shares": {"O": 0.33, "Si": 0.0, "Hf": 0.03, "In": 0.01, "Nb": 0.63}, "threshold_shift_V": 0.616, "largest_force_left_eV_per_angstrom": 0.092, "dopants": {"In": {"effective_coordination_number": 4.9, "oxygen_bond_angstrom": 2.135, "share_of_its_oxygens_on_Si": 0.43, "share_of_its_oxygens_on_Hf": 0.33}, "Nb": {"effective_coordination_number": 4.65, "oxygen_bond_angstrom": 1.919, "share_of_its_oxygens_on_Si": 0.08, "share_of_its_oxygens_on_Hf": 0.6}}, "Si_O_Si_bridges": 43, "oxygens_on_one_Si": 10, "O_O_bonds": 0}, "structure_from_the_learned_potentials": {"cell_angstrom": [10.5, 10.5, 31.0], "elements": "O Si O Si O O O Si O O Si Si O O Si Si O Si O Si O O O O O O Si O O Si Si O Si O O O O O O O O O Si O Si Si Si Si O O O O O O O O Si Si O O O O Si Si O O Si O O O O Si O O Hf O Hf O O O O O O O Hf Hf O Hf O O O O O O O O O O O Hf O Hf O O O Hf Hf O Hf O Hf O O O O Hf O O O O O Hf Hf Hf O Hf O Hf O O O O O Hf Hf O Hf Hf Hf O Hf O Hf O O O In O In Nb O In O O Nb O O O O O O In O O O In Nb O O In Nb O O Nb Nb O O O O O", "tags": "100110101110011100010110001110011100100000011001011110001000101100111110121121111111111222122111222222212111222122212121222111112221211222211122111111111111111111111111111111111111", "positions_angstrom": [[5.537, 1.479, 12.241], [8.084, 5.656, 6.631], [2.458, 1.23, 7.827], [4.062, 0.769, 12.443], [4.144, 6.142, 9.953], [4.621, 7.228, 5.536], [2.254, 2.879, 9.94], [8.967, 0.831, 7.215], [4.003, 7.443, 12.222], [4.09, 9.976, 11.46], [1.512, 2.006, 11.087], [7.81, 8.662, 6.832], [7.625, 8.585, 8.465], [8.803, 6.811, 10.82], [3.21, 6.352, 11.27], [6.69, 9.33, 9.624], [8.011, 5.58, 8.259], [2.859, 3.557, 5.798], [8.404, 7.239, 6.304], [9.403, 7.996, 11.808], [5.014, 1.647, 7.273], [8.14, 8.158, 12.792], [0.187, 7.806, 12.764], [6.356, 9.006, 6.2], [0.539, 3.223, 7.995], [4.599, 8.04, 7.999], [6.74, 1.505, 11.103], [9.188, 4.33, 10.203], [5.964, 8.281, 10.618], [5.016, 5.669, 5.95], [3.93, 6.607, 8.425], [7.264, 0.01, 10.654], [1.243, 7.378, 9.244], [2.913, 5.037, 12.095], [9.648, 1.973, 6.266], [4.716, 5.544, 7.528], [1.0, 0.595, 10.536], [10.43, 6.488, 8.983], [6.643, 5.344, 5.866], [5.637, 10.237, 8.789], [2.336, 6.854, 8.183], [2.965, 3.714, 7.409], [6.07, 1.26, 8.42], [8.034, 2.353, 11.566], [4.994, 8.675, 11.871], [10.417, 3.417, 6.476], [4.815, 8.59, 6.47], [0.551, 9.379, 16.695], [9.85, 0.458, 8.509], [9.615, 9.291, 10.804], [0.221, 2.756, 11.695], [2.704, 1.703, 12.181], [1.854, 7.074, 10.715], [3.967, 4.629, 5.203], [7.546, 1.38, 7.773], [0.984, 8.976, 9.075], [7.178, 8.608, 13.974], [3.644, 0.997, 6.685], [3.87, 9.921, 6.255], [9.304, 4.615, 6.246], [7.969, 9.575, 14.97], [1.226, 3.705, 5.494], [9.059, 5.817, 9.55], [9.238, 3.474, 11.585], [8.76, 9.914, 6.427], [3.258, 1.998, 5.438], [0.033, 10.094, 9.724], [9.065, 4.393, 12.881], [6.051, 2.158, 9.768], [5.835, 9.142, 13.185], [1.539, 9.297, 17.974], [2.073, 2.758, 8.361], [2.463, 7.057, 19.731], [3.242, 9.146, 23.975], [3.178, 3.77, 21.49], [8.546, 8.041, 18.136], [1.49, 8.031, 24.261], [10.265, 7.728, 20.107], [7.113, 2.497, 20.004], [4.821, 2.511, 22.161], [4.485, 5.487, 14.955], [8.47, 7.567, 21.99], [3.453, 1.404, 16.335], [1.55, 2.6, 22.186], [3.431, 0.63, 21.665], [3.249, 6.922, 21.586], [6.591, 7.997, 20.148], [10.241, 0.118, 25.364], [8.49, 4.216, 25.79], [4.988, 4.216, 25.797], [4.935, 7.904, 22.228], [8.492, 1.41, 25.739], [1.493, 9.47, 25.788], [8.431, 0.04, 21.552], [4.595, 5.42, 21.517], [1.886, 5.36, 21.808], [10.24, 9.146, 23.974], [8.489, 9.468, 25.79], [4.99, 6.659, 25.74], [3.242, 5.366, 25.366], [10.238, 1.369, 23.779], [3.242, 0.115, 25.366], [1.487, 6.66, 25.733], [8.57, 2.606, 22.156], [1.486, 1.412, 25.736], [8.482, 8.906, 20.132], [0.026, 6.468, 21.705], [5.988, 0.694, 15.656], [6.741, 0.116, 25.366], [3.243, 3.896, 23.975], [8.489, 2.78, 24.264], [8.453, 4.89, 18.604], [6.736, 3.897, 23.976], [3.242, 1.369, 23.784], [4.991, 9.467, 25.793], [9.581, 6.48, 17.488], [6.735, 6.62, 23.784], [6.471, 5.71, 16.957], [6.738, 9.148, 23.974], [0.785, 5.749, 18.054], [10.24, 6.618, 23.78], [8.489, 8.031, 24.264], [6.739, 5.365, 25.368], [1.443, 8.994, 19.968], [3.214, 4.206, 19.497], [10.271, 1.191, 21.604], [8.814, 2.49, 17.464], [5.307, 9.625, 19.285], [1.493, 4.218, 25.79], [3.242, 6.619, 23.782], [4.994, 1.41, 25.742], [1.445, 0.001, 21.525], [8.492, 6.657, 25.734], [3.343, 2.326, 18.226], [6.481, 6.696, 21.677], [10.242, 3.894, 23.975], [4.99, 8.029, 24.265], [1.492, 2.78, 24.262], [10.241, 5.366, 25.363], [1.492, 7.932, 22.128], [6.852, 1.408, 21.626], [7.225, 4.949, 21.175], [4.99, 2.779, 24.266], [6.739, 1.371, 23.782], [3.125, 1.934, 20.263], [2.886, 4.057, 17.045], [2.875, 4.498, 14.044], [3.973, 6.592, 17.555], [10.227, 4.618, 14.468], [7.374, 4.153, 16.997], [5.414, 0.09, 21.189], [7.573, 9.584, 16.938], [5.615, 3.144, 17.331], [9.914, 4.79, 21.004], [5.438, 2.422, 15.538], [1.342, 9.909, 15.332], [8.997, 5.167, 16.072], [5.498, 8.843, 17.247], [9.798, 10.39, 17.023], [1.307, 1.88, 17.951], [10.176, 10.359, 19.705], [1.46, 7.871, 14.366], [1.395, 5.845, 14.705], [3.571, 8.082, 15.252], [0.072, 7.877, 16.242], [4.237, 9.971, 15.935], [2.638, 5.496, 18.21], [3.65, 0.208, 13.926], [7.068, 3.389, 15.257], [2.102, 1.388, 14.719], [8.414, 3.881, 20.303], [4.527, 0.688, 18.46], [4.17, 2.854, 14.263], [10.069, 1.432, 18.294], [5.014, 6.871, 15.917], [6.554, 7.425, 14.92], [9.94, 2.381, 19.987], [3.428, 9.387, 20.381], [1.222, 3.147, 14.476], [7.293, 10.215, 18.957]]}, "structure_after_r2SCAN": {"cell_angstrom": [10.5, 10.5, 31.0], "elements": "O Si O Si O O O Si O O Si Si O O Si Si O Si O Si O O O O O O Si O O Si Si O Si O O O O O O O O O Si O Si Si Si Si O O O O O O O O Si Si O O O O Si Si O O Si O O O O Si O O Hf O Hf O O O O O O O Hf Hf O Hf O O O O O O O O O O O Hf O Hf O O O Hf Hf O Hf O Hf O O O O Hf O O O O O Hf Hf Hf O Hf O Hf O O O O O Hf Hf O Hf Hf Hf O Hf O Hf O O O In O In Nb O In O O Nb O O O O O O In O O O In Nb O O In Nb O O Nb Nb O O O O O", "tags": "100110101110011100010110001110011100100000011001011110001000101100111110121121111111111222122111222222212111222122212121222111112221211222211122111111111111111111111111111111111111", "positions_angstrom": [[5.512, 1.52, 12.216], [8.084, 5.656, 6.631], [2.458, 1.23, 7.827], [4.043, 0.818, 12.427], [4.113, 6.142, 9.962], [4.621, 7.228, 5.536], [2.242, 2.901, 9.94], [8.967, 0.831, 7.215], [3.952, 7.512, 12.199], [4.017, 10.034, 11.433], [1.46, 2.038, 11.06], [7.81, 8.662, 6.832], [7.625, 8.585, 8.465], [8.754, 6.838, 10.794], [3.171, 6.388, 11.273], [6.692, 9.338, 9.616], [8.011, 5.58, 8.259], [2.859, 3.557, 5.798], [8.404, 7.239, 6.304], [9.338, 8.027, 11.777], [5.014, 1.647, 7.273], [8.079, 8.205, 12.77], [0.112, 7.807, 12.742], [6.356, 9.006, 6.2], [0.539, 3.223, 7.995], [4.599, 8.04, 7.999], [6.726, 1.526, 11.089], [9.192, 4.348, 10.19], [5.919, 8.305, 10.59], [5.016, 5.669, 5.95], [3.93, 6.607, 8.425], [7.248, 0.023, 10.656], [1.239, 7.382, 9.232], [2.826, 5.122, 12.149], [9.648, 1.973, 6.266], [4.716, 5.544, 7.528], [0.985, 0.612, 10.524], [10.43, 6.488, 8.983], [6.643, 5.344, 5.866], [5.637, 10.237, 8.789], [2.336, 6.854, 8.183], [2.965, 3.714, 7.409], [6.07, 1.26, 8.42], [8.01, 2.375, 11.557], [4.938, 8.73, 11.816], [10.417, 3.417, 6.476], [4.815, 8.59, 6.47], [0.348, 9.741, 16.481], [9.85, 0.458, 8.509], [9.586, 9.317, 10.781], [0.175, 2.767, 11.689], [2.637, 1.732, 12.177], [1.828, 7.116, 10.711], [3.967, 4.629, 5.203], [7.546, 1.38, 7.773], [0.984, 8.976, 9.075], [7.14, 8.811, 13.902], [3.644, 0.997, 6.685], [3.87, 9.921, 6.255], [9.304, 4.615, 6.246], [7.907, 9.906, 14.779], [1.226, 3.705, 5.494], [9.05, 5.831, 9.541], [9.201, 3.504, 11.574], [8.76, 9.914, 6.427], [3.258, 1.998, 5.438], [0.032, 10.096, 9.71], [8.986, 4.442, 12.846], [6.036, 2.169, 9.756], [5.778, 9.239, 13.102], [1.363, 9.662, 17.752], [2.073, 2.758, 8.361], [2.215, 7.411, 19.537], [3.096, 9.515, 23.782], [3.03, 4.165, 21.279], [8.356, 8.437, 17.959], [1.343, 8.401, 24.067], [10.086, 8.124, 19.934], [6.948, 2.893, 19.792], [4.706, 2.918, 21.976], [4.381, 5.894, 14.852], [8.308, 7.943, 21.8], [3.285, 1.832, 16.115], [1.474, 2.943, 21.986], [3.221, 1.006, 21.484], [3.094, 7.347, 21.374], [6.413, 8.324, 19.964], [10.094, 0.488, 25.17], [8.343, 4.585, 25.596], [4.842, 4.585, 25.604], [4.803, 8.273, 22.048], [8.345, 1.78, 25.545], [1.346, 9.839, 25.594], [8.227, 0.428, 21.348], [4.436, 5.825, 21.247], [1.746, 5.751, 21.629], [10.093, 9.515, 23.781], [8.342, 9.837, 25.596], [4.843, 7.028, 25.546], [3.095, 5.735, 25.172], [10.091, 1.738, 23.586], [3.096, 0.484, 25.173], [1.341, 7.029, 25.539], [8.403, 2.97, 21.966], [1.34, 1.781, 25.543], [8.293, 9.272, 19.942], [-0.121, 6.844, 21.513], [5.844, 0.859, 15.712], [6.594, 0.486, 25.172], [3.096, 4.265, 23.781], [8.342, 3.15, 24.07], [8.286, 5.264, 18.45], [6.59, 4.266, 23.783], [3.095, 1.738, 23.59], [4.844, 9.836, 25.6], [9.332, 6.838, 17.274], [6.588, 6.989, 23.59], [6.275, 5.964, 16.905], [6.591, 9.517, 23.78], [0.537, 6.125, 17.843], [10.093, 6.988, 23.586], [8.342, 8.401, 24.07], [6.592, 5.734, 25.174], [1.26, 9.346, 19.745], [2.914, 4.553, 19.296], [10.044, 1.521, 21.414], [8.627, 2.856, 17.362], [5.13, 9.895, 19.167], [1.346, 4.587, 25.596], [3.095, 6.988, 23.589], [4.847, 1.779, 25.548], [1.257, 0.39, 21.265], [8.345, 7.026, 25.54], [3.182, 2.69, 17.997], [6.318, 7.027, 21.493], [10.095, 4.263, 23.781], [4.844, 8.398, 24.071], [1.345, 3.15, 24.069], [10.095, 5.735, 25.169], [1.325, 8.314, 21.946], [6.636, 1.834, 21.422], [7.103, 5.282, 21.059], [4.843, 3.148, 24.073], [6.592, 1.74, 23.588], [3.094, 2.288, 20.043], [2.688, 4.418, 16.826], [2.782, 4.751, 14.151], [3.824, 6.869, 17.487], [10.144, 4.896, 14.377], [7.201, 4.426, 16.853], [5.218, 0.499, 20.967], [7.342, 9.96, 16.732], [5.387, 3.382, 17.175], [9.786, 5.166, 20.802], [5.318, 2.6, 15.397], [1.166, 10.229, 15.13], [8.782, 5.47, 15.903], [5.35, 9.045, 17.192], [9.629, 10.775, 16.835], [1.152, 2.237, 17.8], [9.968, 10.724, 19.496], [1.39, 8.103, 14.312], [1.284, 6.106, 14.776], [3.399, 8.409, 15.267], [-0.138, 8.237, 16.064], [3.953, 10.292, 16.103], [2.39, 5.842, 18.008], [3.658, 0.396, 13.943], [6.934, 3.6, 15.16], [1.99, 1.618, 14.449], [8.287, 4.253, 20.122], [4.093, 0.771, 18.173], [4.155, 3.149, 14.098], [9.915, 1.78, 18.118], [4.909, 7.228, 15.884], [6.553, 7.748, 15.012], [9.783, 2.734, 19.828], [3.252, 9.633, 20.314], [1.117, 3.404, 14.432], [7.053, 10.582, 18.801]]}, "run_times": ["melt and quench of 2 cells with the learned potential PET-MAD, 64 runs (180 atoms): 2,372 to 5,645 s each on 4 vCPUs (AMD EPYC, Intel Xeon).", "r²SCAN relaxation, 128 runs (180 atoms): 135 to 1,018 s each on 16 vCPUs (AMD EPYC, Intel Xeon).", "HSE06 single point, 4 runs (180 atoms): 771 to 895 s each on 16 vCPUs (AMD EPYC)."]}